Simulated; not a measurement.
{"formula": "Nd4Ni3O10", "space_group": "P2_1/c", "property": "band gap", "method": {"name": "HSE06, without phonons or spin–orbit coupling", "program": "our DFT code", "known_error": "In our tests HSE06 and r²SCAN disagreed on which magnets are half-metals, as on Co₂MnSi and Co₂FeSi, and we have no test of one spin's gap against measurement."}, "notes": ["HSE06 exaggerates a metal's splitting of the spins, and can make a half-metal of one that really has no such gap, or no moments.", "The calculation keeps the crystal's symmetry, so it could miss a gap that needs orbitals or charges to order, or atoms to pair.", "The remaining notes are on the crystal's structure and ground state.", "A measured crystal that otherwise matches it is reported with a distortion to a lower symmetry, which the calculated one lacks.", "Nd is calculated as trivalent, with its 4f electrons held in the core, so their moment and levels are left out. Its PAW file is pslibrary's, regenerated with an added f projector that was set by agreement with VASP.", "r²SCAN+U can choose the wrong magnetic order, or give one to a crystal that really has none."], "caution": "Some of these results are doubtful; see the notes after them.", "values": {"band_gap_eV": 0.0, "gap_of_one_spin_eV": 4.03, "sizes_of_the_largest_moments_within_atomic_spheres_μB": {"Ni": 1.42}}, "structure": {"cell": {"a": 14.046, "b": 5.478, "c": 5.377, "beta": 101.57}, "sites": [["Nd", "4e", 0.1371, 0.5052, 0.0335], ["Nd", "4e", 0.3987, 0.5145, 0.2022], ["Ni", "2a", 0, 0, 0], ["Ni", "4e", 0.2792, 0.0035, 0.1321], ["O", "4e", 0.023, 0.7135, 0.224], ["O", "4e", 0.1358, 0.0752, 0.0772], ["O", "4e", 0.2631, 0.7404, 0.3642], ["O", "4e", 0.2997, 0.2417, 0.4012], ["O", "4e", 0.4343, 0.555, 0.7092]], "relaxed_in": "r²SCAN+U (U = 2.4 eV on Ni)", "starting_structure": "a measured one from the Crystallography Open Database"}, "ground_state": {"method": "r²SCAN+U", "program": "our DFT code", "energy_above_hull_meV_per_atom": 3, "band_gap_eV": 0.0, "magnetic_order_without_4f_moments": "ferromagnetic", "kind_of_order_is_decided_in_this_method": false}, "notes_on_the_results": {"notes": ["It is a half-metal in HSE06: the minority spin has a gap of 4.03 eV, with the Fermi level about 1.8 eV above the gap's lower edge.", "HSE06's state is the lower of two that were found with the d or f orbitals filled differently, by 8 meV per atom.", "In r²SCAN+U it is a half-metal too.", "The remaining notes are on the crystal's structure and ground state.", "The crystal's relaxation began in space group P2_1/c with 68 atoms in the primitive cell, and ended within 0.03 Å of a smaller cell in that group.", "The magnetic order is undecided, since the lowest states are too close to rank with confidence.", "The crystal comes out as a metal with its U, which suits insulators: a U favours moments, and an order of charges or orbitals that would open a gap can be missed."]}, "run_times": {"this_property": ["Our DFT code, HSE06 single point with band energies, 2 runs (34 atoms, 50 k-points, bands at 17 k-points, spin-polarised): 36 to 87 min each on 32 vCPUs.", "Our DFT code, PBEsol+U single point, 6 runs (34 atoms, 9 k-points, spin-polarised): 40 to 60 s each on 4 vCPUs (Intel Xeon), summing to 4.8 min.", "Our DFT code, PBEsol+U search for the lowest filling of the orbitals (34 atoms, 9 k-points, spin-polarised, light settings): 6.4 min on 4 vCPUs (Intel Xeon).", "Together these used 66 vCPU-hours."]}}